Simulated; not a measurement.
{"formula": "Mg14MnFeO16", "space_group": "P4/mmm", "property": "Bader charges", "method": {"name": "r²SCAN+U (U = 1.7 eV on Mn and 2.5 eV on Fe), with Bader's analysis of the density", "program": "our DFT code", "known_error": "In our tests on over 100 crystals, our DFT code's and VASP's mean charges of an element differed by 0.01 e in the median, and by about 0.3 e at most, in perchlorates, where our DFT code's match a calculation with all the electrons."}, "notes": ["Sites are numbered by element in the order of the structure's list, and are given only where an element's atoms differ by 0.05 e or more.", "A Bader charge is not an oxidation state: in a salt it's usually smaller, and in an alloy it also counts how the atoms share the space.", "Our own script averages the atoms' charges, and gives any maximum of the density on a bond between two like atoms of a non-metal or metalloid to those atoms.", "The remaining notes are on the crystal's structure and ground state.", "In our tests on oxides, the gap in r²SCAN with a U missed measured ones by 0.5 eV on average, and was about as often too wide as too narrow.", "r²SCAN+U can choose the wrong magnetic order, or give one to a crystal that really has none."], "caution": "The crystal's structure or ground state is in some doubt; see the notes after the results.", "structure": {"cell": {"a": 8.483, "c": 4.219}, "sites": [["Mg", "2e", 0, 0.5, 0.5], ["Mg", "4k", 0.2512, 0.2512, 0.5], ["Mg", "4l", 0.2519, 0, 0], ["Mg", "4n", 0.2475, 0.5, 0], ["Mn", "1b", 0, 0, 0.5], ["Fe", "1d", 0.5, 0.5, 0.5], ["O", "1a", 0, 0, 0], ["O", "1c", 0.5, 0.5, 0], ["O", "2f", 0, 0.5, 0], ["O", "4j", 0.2503, 0.2503, 0], ["O", "4m", 0.2568, 0, 0.5], ["O", "4o", 0.2448, 0.5, 0.5]], "relaxed_in": "r²SCAN+U (U = 1.7 eV on Mn and 2.5 eV on Fe)", "starting_structure": "a calculated one from the Materials Project"}, "values": {"mean_charges_e": {"Mg": 1.74, "Mn": 1.46, "Fe": 1.39, "O": -1.7}, "charges_of_unlike_sites_e": {"O1": -1.65, "O2": -1.63, "O3": -1.74, "O4": -1.74, "O5": -1.7, "O6": -1.69}, "mean_basin_volumes_Å3": {"Mg": 4.5, "Mn": 9.0, "Fe": 9.0, "O": 13.9}}, "ground_state": {"method": "r²SCAN+U", "program": "our DFT code", "energy_above_hull_meV_per_atom": 13, "magnetic_order": "antiferromagnetic"}, "notes_on_the_results": {"notes": ["The remaining notes are on the crystal's structure and ground state.", "The lowest calculated mixture of competing phases rests on the fitted energy of Fe, with which that metal's compounds are usually off by 0.1 eV for each of its atoms, and seldom by over 0.3. Alloys and other metal-rich compounds of Fe are left out in r²SCAN+U, and one of them might lower the mixture."]}, "run_times": {"this_property": ["Our DFT code, r²SCAN+U single point with Bader charges (64 atoms, 5×5×5 k-mesh, spin-polarised): 50 s on 16 vCPUs (AMD EPYC)."]}}